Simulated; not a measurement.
{"formula": "NbRhSb", "space_group": "F-43m", "property": "phonon spectrum", "method": {"name": "harmonic phonons by finite displacements in r²SCAN", "program": "Our DFT code for the forces and phonopy 4.13 for the interpolation, with our own scripts for the force constants and sums", "known_error": "In our tests of r²SCAN, 11 of 136 crystals with a measured structure had an imaginary mode, and in 7 crystals whose lowest mode was at 20i to 73i cm⁻¹, VASP's lay within 9 cm⁻¹ of it."}, "notes": ["The force constants are from frozen waves at 6 distinct wavevectors, on a superlattice that is at least 12 Å across. The softest waves were calculated again with more k-points.", "The electrons are smeared by 0.15 eV, which weakens any anomaly that comes from the Fermi surface.", "The zone's boundary is listed only where a wave doubles the cell.", "The k-points can move a metal's low modes far: in our tests a denser mesh raised one by half in one metal, and made a large imaginary one real in another.", "The spectrum is that of this magnetic state, and weak moments that the real metal lacks could hide an instability.", "The dispersion's lines are in the reciprocal axes of the conventional cell, and run from Γ up to the wave that doubles the primitive cell. A point with * is interpolated, which is least sure for the lowest branches, and can make a real mode imaginary. A mode with * that lies below the lowest calculated one may be the interpolation's own error.", "A negative frequency is an imaginary one.", "Wavevectors q are in the reciprocal axes of the conventional cell.", "The values leave out spin–orbit coupling.", "The remaining notes are on the crystal's structure and ground state.", "r²SCAN can give a metal moments that are too large, or that the real one lacks, and can choose the wrong order."], "caution": "Some of these results are doubtful; see the notes after them.", "structure": {"cell": {"a": 6.191}, "sites": [["Nb", "4a", 0, 0, 0], ["Rh", "4c", 0.25, 0.25, 0.25], ["Sb", "4b", 0.5, 0.5, 0.5]], "relaxed_in": "r²SCAN", "starting_structure": "a calculated one from the Materials Project"}, "values": {"has_imaginary_modes": true, "most_imaginary_frequency_cm-1": -28, "most_imaginary_at": "q = (1/2, 1/2, 0)", "highest_frequency_cm-1": 209, "optical_frequencies_at_gamma_cm-1": [178, 178, 178, 206, 206, 206], "frequencies_at_zone_boundary_cm-1": {"L": [-20, 70, 70, 149, 149, 164, 192, 202, 202], "X": [78, 78, 90, 109, 139, 139, 200, 209, 209]}, "dispersion_cm-1": {"(ζ, 0, 0)": {"ζ = 0": [0, 0, 0, 178, 178, 178, 206, 206, 206], "ζ = 1/4*": [29, 29, 64, 167, 174, 174, 193, 206, 206], "ζ = 1/2": [55, 55, 100, 145, 160, 160, 174, 208, 208], "ζ = 3/4*": [72, 72, 85, 130, 145, 145, 188, 209, 209], "ζ = 1": [78, 78, 90, 109, 139, 139, 200, 209, 209]}, "(ζ, ζ, 0)": {"ζ = 0": [0, 0, 0, 178, 178, 178, 206, 206, 206], "ζ = 1/4*": [31, 36, 87, 160, 162, 169, 194, 201, 204], "ζ = 1/2": [-28, 67, 108, 124, 149, 168, 194, 195, 199], "ζ = 7/12*": [-37, 76, 106, 123, 146, 171, 193, 197, 200], "ζ = 3/4*": [15, 82, 102, 127, 143, 156, 197, 203, 205], "ζ = 1": [78, 78, 90, 109, 139, 139, 200, 209, 209]}, "(ζ, ζ, ζ)": {"ζ = 0": [0, 0, 0, 178, 178, 178, 206, 206, 206], "ζ = 1/8*": [20, 20, 58, 170, 175, 175, 198, 204, 204], "ζ = 1/4*": [42, 42, 87, 155, 163, 163, 187, 203, 203], "ζ = 3/8*": [49, 62, 62, 152, 152, 163, 185, 202, 202], "ζ = 1/2": [-20, 70, 70, 149, 149, 164, 192, 202, 202]}}, "density_of_states": {"bin_width_cm-1": 20, "percent_of_modes": [1, 4, 5, 9, 4, 7, 8, 15, 10, 17, 16], "percent_imaginary": 3.5}, "mean_frequency_cm-1": null, "zero_point_energy_meV_per_atom": null, "vibrational_entropy_J_per_K_mol_atoms": null, "isochoric_heat_capacity_J_per_K_mol_atoms": null}, "ground_state": {"method": "r²SCAN", "program": "our DFT code", "energy_above_hull_meV_per_atom": 160, "magnetic_order": "ferromagnetic"}, "notes_on_the_results": {"notes": ["There are imaginary modes at 2 of the 6 wavevectors that were calculated. The lowest calculated mode is 28i cm⁻¹ at q = (1/2, 1/2, 0). It has 63% of its kinetic energy on Rh and 34% on Sb. Rh moves furthest. So in r²SCAN the crystal would distort at 0 K, but that functional can invent such a mode in a magnetic metal. In our test it gave a stable ferromagnet (hcp Co) a mode of about 250i cm⁻¹ in two codes, where PBEsol has a real one at 266 cm⁻¹.", "The sums over the modes don't count as values, since they need every mode to be real. With every imaginary mode, which is 3.5% of all, taken as a real one of the same size, the sums over the zone give a mean frequency of 138 cm⁻¹, a zero-point energy of 25.6 meV per atom, and at 298 K an entropy of 39.4 and a heat capacity of 23.9 J/(K·mol of atoms).", "The forces are those of its calculated ferromagnetic order at 0 K.", "The remaining notes are on the crystal's structure and ground state.", "Learned potentials relaxed some other structures of this formula and put them higher, and DFT didn't calculate them, so one may still be lower."]}, "run_times": {"this_property": ["Our DFT code, r²SCAN single point, 2 runs (3 atoms, spin-polarised): 24 s (3,456 k-points) and 42 s (20×20×20 k-mesh) on 4 vCPUs (AMD EPYC).", "Our DFT code, r²SCAN single point, 20 runs (spin-polarised): from 43 s (3 atoms, 3,456 k-points) to 6.4 min (12 atoms, 2,000 k-points) on 16 vCPUs, summing to 56 min.", "phonopy, phonon spectrum and thermal properties from given force constants (3 atoms): 1 s on 4 vCPUs (Intel Xeon).", "phonopy, phonon density of states from given force constants (3 atoms): 1 s on 4 vCPUs (Intel Xeon).", "phonopy, phonon dispersion from given force constants (3 atoms): 1 s on 4 vCPUs (Intel Xeon).", "Together these used 15 vCPU-hours."]}}